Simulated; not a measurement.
{"formula": "Ba6As2PN", "space_group": "P2_1/c", "property": "surface energy and band edges", "of": {"face": "(0 0 1)", "terminations": ["half a plane of Ba, with PN at 0.67 Å beneath it as cut", "half a plane of Ba, with Ba at 1.92 Å beneath it as cut"]}, "method": {"name": "r²SCAN+rVV10 on a slab", "program": "dft"}, "notes": ["The cut leaves half of one plane on each side, and a face that ends in a whole plane can have very different values.", "The slab's two sides differ, so its energy and stress are their means, and any pair of numbers is in the order of the terminations.", "The slab is bare and stoichiometric. A learned potential (PET-OMat) chose its cut."], "caution": "Some of these results are doubtful; see the notes after them.", "structure": {"cell": {"a": 7.675, "b": 8.227, "c": 13.433, "beta": 124.48}, "sites": [["Ba", "4e", 0.1498, 0.0526, 0.2667], ["Ba", "4e", 0.2643, 0.6768, 0.0571], ["Ba", "4e", 0.3901, 0.205, 0.0634], ["As", "4e", 0.2749, 0.0733, 0.75], ["P", "2a", 0, 0, 0], ["N", "2d", 0.5, 0, 0.5]], "relaxed_in": "r²SCAN+rVV10", "starting_structure": "a calculated one from the Alexandria database", "slab": {"atoms": 80, "thickness_A": 22.1, "surface_cell": {"a": 8.23, "b": 15.35, "gamma": 90.0}}}, "values": {"mean_surface_energy_J_per_m2": null, "ionisation_energy_eV": null, "electron_affinity_eV": null}, "ground_state": {"method": "r²SCAN+rVV10", "program": "dft", "energy_above_hull_meV_per_atom": 54, "magnetic_order": "none"}, "notes_on_the_results": {"notes": ["As cut, the slab has an electric field inside, from a polar cut or from charge that passes between its sides, and it wasn't relaxed. Another termination of this face needn't have one. Such a field tilts a slab's levels, and makes its energy depend on its thickness. So its figures are unreliable, and none is given as a value.", "The cut breaks 3.2 Ba–As (3.27 to 3.62 Å), 3.2 Ba–N (2.75 to 2.85 Å) and 3.2 Ba–P (3.11 to 3.16 Å) bonds per nm², besides 4.8 Ba–As (3.93 to 3.94 Å) contacts, for the two new faces together.", "The remaining notes are on the crystal's structure and ground state.", "At its size, the gap in r²SCAN+rVV10 is typically 20 to 40% too narrow, by our tests, and can be under half the real one."], "on_the_method": {"known_error": "None applies, since it gives no value."}}, "run_times": {"this_property": ["The learned potential PET-OMat, first guess at the structure, which DFT may not use (20 atoms): 8 s on 4 vCPUs (Intel Xeon).", "The learned potential PET-OMat, screening and relaxations of candidate slabs, 4 runs (at most 128 atoms): from 58 s (1 face) to 7.3 min (14 faces) on 16 vCPUs (Intel Xeon), summing to 11 min.", "r²SCAN+rVV10 relaxation in a fixed cell, 9 runs (cell with vacuum): from 55 s (40 atoms, 6 k-points, 7 steps) to 12 min (60 atoms, 15 k-points, 12 steps) on 16 vCPUs, summing to 30 min.", "r²SCAN+rVV10 single point, 24 runs: from 14 s (20 atoms, 60 k-points) to 10 min (80 atoms, 28 k-points, cell with vacuum) on 16 vCPUs, summing to 82 min.", "r²SCAN+rVV10 single point with band energies, 4 runs: from 15 s (20 atoms, 24 k-points, bands at 1 k-point) to 11 min (60 atoms, 32 k-points, bands at 17 k-points, cell with vacuum) on 16 vCPUs (Intel Xeon), summing to 15 min.", "HSE06 single point with band energies (20 atoms, 18 k-points, bands at 2 k-points): 34 s on 32 vCPUs (Intel Xeon).", "HSE06 single point (40 atoms, 6 k-points, cell with vacuum): 4.3 min on 16 vCPUs (Intel Xeon).", "Together these used 38 vCPU-hours.", "These runs were for 6 cuts of its faces together."]}}